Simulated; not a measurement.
{"material": "amorphous Al₆₅La₂₅Sr₁₀ oxide", "nominal_atomic_percent": {"Al": 26.53, "La": 10.2, "O": 59.18, "Sr": 4.08}, "how_its_cells_were_made": "The learned potential PET-MAD-S 1.6 cooled 6 melts of about 98 atoms (starting temperature 3500 to 4100 K) at 78 to 89 K/ps, with its pressure corrected to DFT's, to 45% of their starting temperature, and then to 300 K in a few ps. VASP, in r²SCAN+rVV10 without spin, then relaxed each glass's atoms and volume at 0 K. Springs kept the hot anions from pairing. So fast a quench leaves more disorder than a real glass has, and the composition may really crystallise or unmix.", "cells": 6, "density": {"method": "The volume that VASP's r²SCAN+rVV10 gave after the learned potential's quench.", "known_error": "It was 4% from the measured density (root mean square) in 45 oxide glasses and dense films.", "g_per_cm3": 4.19}, "thermal_conductivity": {"method": "Calculated by the harmonic theory of Allen and Feldman, in r²SCAN+rVV10 without spin, by our plane-wave PAW DFT code. That relaxed each cell's atoms again at its volume, to 0.003 eV/Å, and found its force constants by perturbation theory, at 500 eV and Γ. They were interpolated to 4×4×4 wavevectors, with the long-ranged forces of the Born charges. A mode's diffusivity sums its couplings to the others by the heat flux, and we gave that sum's delta function a Gaussian's standard deviation of 1.2 to 1.3 meV, which is four spacings of the lower half of the modes. The modes have Bose–Einstein statistics, and the structure is frozen at every temperature. Anharmonicity, the long free paths of sound waves, any electrons' heat and a film's interfaces are left out.", "known_error": "It usually reads low, and it failed its check on films. For about 55 bulk oxide glasses at room temperature, it gave a median 0.8 of the measured value, and 0.65 to 1.1 for eight in ten. About a quarter of those were measured as diffusivities, which we multiplied by our own heat capacities. For 19 oxide and nitride films the median was 0.8 too, but that range was 0.5 to 1.6, and it predicted the changes between one laboratory's films no better than assuming none. In–Zn and In–Ga–Zn oxides read 0.45 to 0.75, and no oxide of Hf or Zr could be checked. Other temperatures are nearly unchecked, and the cold values can be much lower still, as Si₃N₄'s was at 100 K.", "numerical_tests": "In tests on three to fourteen oxide cells each, other k-points, a higher cutoff or HSE06 moved the value at 300 K by under 2%. Twice the atoms moved Al₂O₃'s by 2%, and SiO₂'s by −1 ± 8%. VASP's force constants, with our own sum, agreed within 3% in two cells.", "at_300_k_w_per_m_k": 0.845, "its_standard_error_over_the_cells": 0.01, "by_cell_at_300_k_w_per_m_k": {"1": 0.881, "2": 0.814, "3": 0.819, "4": 0.863, "5": 0.835, "6": 0.859}, "thermal_diffusivity_at_300_k_mm2_per_s": 0.391, "by_temperature_w_per_m_k": {"100 K": 0.396, "150 K": 0.567, "200 K": 0.691, "250 K": 0.781, "300 K": 0.845, "400 K": 0.928, "500 K": 0.975, "600 K": 1.0}}, "minimum_thermal_conductivity": {"method": "Cahill and Pohl's formula, for comparison, with the speeds of sound from Voigt's averages of VASP's r²SCAN+rVV10 elastic constants. For those a learned potential proposed how the ions follow a strain.", "known_error": "For about 75 oxides and nitrides, the value at 300 K was a median 1.0 times the measured one, and 0.7 to 1.6 for eight in ten. Such cells' Young's moduli average about a fifth under the measured ones, so the speeds are probably a tenth low.", "longitudinal_and_transverse_speeds_km_per_s": [5.57, 2.94], "at_300_k_w_per_m_k": 0.98, "at_high_temperature_w_per_m_k": 1.1}, "thermodynamics": {"method": "Our harmonic sums over the same r²SCAN+rVV10 modes of our DFT code, at constant volume.", "known_error": "They weren't checked against measurements. They leave out anharmonicity, expansion, the glass transition and the configurational entropy.", "heat_capacity_j_per_g_k": {"100 K": 0.206, "150 K": 0.31, "200 K": 0.396, "250 K": 0.463, "300 K": 0.515, "400 K": 0.585, "500 K": 0.628, "600 K": 0.654}, "vibrational_entropy_at_300_k_j_per_k_and_mole_of_atoms": 18.2, "zero_point_energy_mev_per_atom": 77.1}, "vibrations": {"method": "Our sums over the same harmonic r²SCAN+rVV10 modes and Allen–Feldman diffusivities of our DFT code, with the cells pooled. A participation ratio is 1 where all atoms share a mode's energy equally.", "known_error": "They weren't checked against measurements. In four cells of various glasses, VASP's wavenumbers agreed within about 5 cm⁻¹ (root mean square). So small a cell describes the lowest band poorly, and overstates a localised mode's participation ratio.", "columns": ["per cent of the modes", "their mean diffusivity in mm²/s", "per cent of the conductivity at 300 K", "their mean participation ratio at Γ", "per cent of the infrared intensity at Γ, by the Born charges of every cell"], "by_wavenumber_per_cm": {"0 to 100": [8.6, 0.55, 16.9, 0.16, 1.6], "100 to 200": [16.2, 0.435, 24.3, 0.34, 7.3], "200 to 300": [15.2, 0.407, 19.8, 0.46, 9.2], "300 to 400": [14.1, 0.427, 17.3, 0.44, 11.2], "400 to 500": [10.6, 0.38, 10.1, 0.41, 11.1], "500 to 600": [8.2, 0.24, 4.1, 0.3, 9.2], "600 to 700": [9.0, 0.228, 3.5, 0.28, 17.1], "700 to 800": [8.8, 0.193, 2.3, 0.21, 18.4], "800 to 900": [7.1, 0.205, 1.5, 0.15, 11.8], "900 to 1000": [2.1, 0.108, 0.2, 0.05, 2.8], "1000 to 1100": [0.1, 0.044, 0.0, 0.02, 0.3]}}, "dielectric_response": {"method": "Perturbation theory in r²SCAN+rVV10 by our DFT code, on a shifted 2×2×2 mesh, with the ions' part from the harmonic modes at Γ. One soft mode can dominate that part in a cell, so these are medians over every cell.", "known_error": "These weren't themselves checked against measurements. In 356 oxide cells both constants were a median 2% above those of a method in VASP, whose static constant erred by about 25% against measured oxides. That one was 1.6 to 1.8 times too high for five of nine films with much La or Zr, and only 0.4 to 0.6 of the four highest measured constants, those of Nb₂O₅, SrTa₂O₆, LaLuO₃ and a bismuth borate.", "electronic_dielectric_constant": 3.17, "static_dielectric_constant": 12.9, "mean_born_charges_e": {"Al": 2.64, "La": 3.91, "O": -2.03, "Sr": 2.49}}, "run_times": ["r²SCAN+rVV10 relaxation, perturbation theory with a field and Allen–Feldman sums in our DFT code, 6 runs (98 atoms): 414 to 530 s each on 16 vCPUs (AMD EPYC)."]}